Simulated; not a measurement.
{"material": "amorphous SiO₂/largely crystalline HfO₂ with an oxide layer of 50% Ag and 50% Dy", "family": "dipole layers between amorphous silica and largely crystalline hafnia", "design": {"dopant": "Ag", "codopant": "Dy", "share": 50}, "added_cations_1e14_per_cm2": {"Ag": 3.63, "Dy": 3.63}, "method": "Learned potentials made this structure. NEP89 quenched the two films, and PET-MAD relaxed them, and then, with every mass set to 25 u, melted the middle of the stack at 5000 K, held it at 3200 K for 4.5 ps, cooled it to 1400 K in 9 ps and then to 100 K, and relaxed it. r²SCAN in our DFT code at 500 eV (PAW, Γ point, dipole correction) then relaxed it for up to 12 steps, towards 0.12 eV/Å. Atoms tagged 0 stayed where the potentials put them, and those tagged 2 moved as one body. The undoped stacks' and crystalline oxides' values were calculated beforehand in our DFT code, with the same PAW files. A threshold shift is the vacuum step of a blank, which is the same stack with a layer of HfO₂, less this stack's. The learned potential is poor for open 4f shells, so it melted Y in place of Dy, and only the DFT relaxation tells the two apart. There Dy is trivalent, with its 4f electrons held in the core, so their levels are left out of the gap.", "check_against_measurements": "This method missed its check: for six elements, differences between mean shifts were 0.32 V off, where 0.25 was allowed and predicting no change gives 0.44. That supports a large change's direction, and not its size. The other quantities are unchecked. No measured shift was compared for Ag. Measured with Dy alone, in other stacks: about −0.25 V from a 1 nm cap, of which an unknown share reached the interface (Van Elshocht et al., Journal of Vacuum Science and Technology B 27, 209, 2009).", "limits": "There is no silicon channel, gate metal or fixed charge, and the layer was put at the interface by hand. The potentials have no explicit long-range electrostatics. PET-MAD's energies favour large dipoles more than r²SCAN's do, so it probably exaggerates differences between layers. The slab's free faces can set its gap. The melt's height is fixed by an assumed volume for each oxide, which the added thickness mostly repeats.", "note": "This is one small glass. Its step scatters from glass to glass by 0.6 to 1.2 V, depending on the layer, so only the mean of many is a prediction. A state's shares are as our DFT code divides it among the atoms, and another division would give other shares.", "caution": "Some of these results are doubtful; see the notes after them.", "zero_of_the_shifts": "The blank only adds HfO₂ to HfO₂, which should shift nothing, yet its vacuum step lies 0.26 ± 0.05 V from that of the stack with no layer, for an unknown cause. So the zero of these shifts is unsure by about that much, and those from the blank were mostly more negative than the measured ones.", "threshold_shift_of_all_cells_V": {"mean": -0.834, "standard_error": 0.084, "cells": 120, "mean_from_the_stack_with_no_layer": -0.566}, "r2SCAN": {"vacuum_step_hafnia_less_silica_eV": -1.294, "slab_gap_eV": 2.877, "highest_filled_state_shares": {"O": 0.41, "Si": 0.02, "Hf": 0.0, "Dy": 0.0, "Ag": 0.56}, "lowest_empty_state_shares": {"O": 0.43, "Si": 0.0, "Hf": 0.52, "Dy": 0.04, "Ag": 0.0}, "threshold_shift_V": 0.319, "largest_force_left_eV_per_angstrom": 0.08, "dopants": {"Ag": {"effective_coordination_number": 3.13, "oxygen_bond_angstrom": 2.282, "share_of_its_oxygens_on_Si": 0.69, "share_of_its_oxygens_on_Hf": 0.54}, "Dy": {"effective_coordination_number": 5.41, "oxygen_bond_angstrom": 2.278, "share_of_its_oxygens_on_Si": 0.17, "share_of_its_oxygens_on_Hf": 0.91}}, "Si_O_Si_bridges": 42, "oxygens_on_one_Si": 12, "O_O_bonds": 0}, "structure_from_the_learned_potentials": {"cell_angstrom": [10.5, 10.5, 29.0], "elements": "O O O O O O Si O Si Si Si O O O O O Si Si Si O O O O O O Si Si Si O O O Si O O O O Si O O O O Si O O O O Si Si O O Si Si O O Si O O O O O Si Si Si Si O O O Si O O O Si O O Hf O O Hf O Hf O O O Hf O Hf O O O O Hf O Hf Hf Hf Hf O O O O O O Hf O O O Hf O Hf O O O O Hf O O Hf Hf O O O Hf O O Hf O Hf O O O Hf Hf O O O Hf Hf O O O O Hf O O O Dy Ag O O O Dy Ag Ag O O Ag Dy O O Dy", "tags": "1011100110110100010100100110001000010111100100001000111100111110010101012111221222212211122121112112112221111211222212122112211221112212211122211111111111111111", "positions_angstrom": [[7.874, 2.624, 9.949], [5.072, 6.774, 6.561], [5.424, 6.548, 10.151], [5.638, 4.043, 9.738], [2.583, 9.975, 12.126], [7.881, 7.636, 6.224], [1.552, 8.604, 6.567], [6.57, 8.593, 11.079], [4.569, 5.266, 9.716], [4.148, 9.952, 6.399], [9.232, 0.915, 13.08], [3.467, 5.146, 10.871], [2.979, 3.093, 6.468], [3.734, 1.694, 12.933], [3.766, 5.393, 8.291], [9.77, 1.144, 8.656], [4.413, 2.364, 6.7], [6.891, 10.121, 11.414], [8.202, 1.289, 9.06], [4.317, 4.041, 13.593], [1.189, 4.68, 8.05], [5.832, 3.13, 6.392], [0.144, 0.676, 12.228], [2.469, 7.542, 7.431], [9.342, 5.638, 5.503], [1.949, 5.434, 11.352], [3.881, 0.427, 11.92], [9.357, 4.074, 5.95], [6.7, 7.83, 8.416], [0.802, 9.751, 7.43], [1.236, 6.255, 10.118], [0.252, 5.694, 8.911], [4.373, 0.968, 5.852], [9.897, 6.681, 7.911], [2.63, 5.498, 5.968], [8.181, 6.864, 10.281], [3.447, 0.871, 8.853], [1.532, 3.956, 11.944], [0.771, 9.906, 10.059], [5.987, 2.7, 11.956], [9.627, 6.056, 12.428], [7.42, 2.819, 6.672], [1.883, 1.278, 8.67], [6.994, 6.172, 15.96], [0.444, 3.66, 5.862], [4.423, 2.023, 8.288], [1.805, 4.212, 6.593], [0.62, 0.262, 8.669], [8.066, 10.419, 12.47], [3.784, 10.035, 7.992], [9.432, 7.019, 6.371], [6.34, 7.835, 6.838], [5.446, 0.01, 12.088], [9.689, 4.908, 9.894], [6.73, 7.46, 9.974], [8.329, 8.484, 17.585], [8.34, 2.939, 5.264], [7.462, 1.465, 7.605], [9.355, 8.162, 15.088], [3.8, 0.826, 10.38], [5.068, 2.608, 13.294], [8.822, 5.646, 11.12], [2.868, 7.126, 15.828], [3.541, 6.37, 7.016], [8.438, 3.956, 7.348], [7.455, 0.15, 9.938], [2.795, 9.296, 5.694], [6.762, 3.487, 10.784], [5.598, 9.187, 6.274], [0.376, 8.597, 12.387], [0.24, 7.899, 5.827], [0.991, 9.887, 11.692], [7.824, 3.05, 21.718], [1.527, 1.654, 19.515], [3.482, 6.376, 19.182], [7.05, 3.771, 19.257], [7.823, 10.051, 21.719], [3.985, 1.296, 22.215], [10.367, 3.295, 18.146], [1.319, 6.546, 23.31], [7.867, 1.298, 23.675], [10.351, 6.548, 21.917], [10.35, 3.047, 21.919], [8.546, 2.59, 18.56], [2.614, 4.796, 23.687], [1.32, 3.046, 23.311], [1.998, 4.839, 19.031], [4.352, 7.658, 15.553], [9.303, 1.108, 19.998], [7.867, 4.798, 23.674], [6.574, 3.045, 23.305], [3.745, 8.314, 19.964], [9.237, 4.797, 22.203], [0.971, 3.43, 19.927], [5.259, 2.905, 19.664], [7.972, 9.982, 19.313], [0.173, 1.296, 23.731], [8.157, 0.795, 17.629], [0.091, 10.201, 17.523], [5.427, 1.295, 23.736], [9.51, 0.54, 14.626], [1.467, 3.21, 15.276], [1.32, 10.045, 23.311], [0.173, 4.797, 23.733], [2.573, 6.549, 21.729], [6.375, 8.849, 19.298], [8.901, 6.73, 16.432], [7.832, 5.992, 18.292], [4.806, 10.074, 19.468], [10.35, 10.046, 21.92], [10.34, 6.471, 17.919], [2.721, 5.516, 15.384], [5.098, 10.046, 21.923], [6.574, 6.545, 23.304], [2.614, 1.299, 23.688], [5.426, 8.295, 23.736], [2.331, 4.2, 13.853], [9.237, 1.296, 22.203], [6.963, 9.9, 15.809], [2.572, 3.05, 21.728], [7.824, 6.55, 21.718], [6.401, 4.798, 17.493], [4.722, 10.196, 17.539], [2.615, 8.298, 23.685], [3.986, 8.296, 22.214], [9.389, 8.529, 20.071], [9.214, 6.53, 19.492], [5.427, 4.796, 23.736], [7.866, 8.297, 23.673], [5.089, 6.273, 18.059], [8.998, 9.906, 16.167], [0.244, 7.201, 13.757], [0.172, 8.295, 23.733], [5.098, 3.046, 21.923], [6.461, 1.026, 19.477], [6.574, 10.045, 23.305], [9.238, 8.296, 22.203], [10.176, 5.649, 15.319], [2.545, 6.931, 17.454], [5.044, 3.179, 17.706], [5.098, 6.545, 21.922], [3.985, 4.796, 22.215], [2.572, 10.052, 21.729], [4.314, 4.683, 20.13], [4.035, 1.341, 20.143], [5.926, 8.292, 16.904], [5.452, 5.638, 14.54], [7.569, 4.685, 11.498], [8.877, 2.453, 12.904], [1.919, 6.149, 12.844], [1.132, 4.856, 16.886], [10.227, 2.904, 11.111], [0.858, 1.415, 16.338], [7.688, 3.286, 16.806], [9.692, 4.708, 20.171], [8.556, 3.466, 14.765], [6.108, 1.29, 16.514], [1.651, 7.845, 15.071], [5.82, 2.121, 14.598], [0.75, 10.276, 19.562]]}, "structure_after_r2SCAN": {"cell_angstrom": [10.5, 10.5, 29.0], "elements": "O O O O O O Si O Si Si Si O O O O O Si Si Si O O O O O O Si Si Si O O O Si O O O O Si O O O O Si O O O O Si Si O O Si Si O O Si O O O O O Si Si Si Si O O O Si O O O Si O O Hf O O Hf O Hf O O O Hf O Hf O O O O Hf O Hf Hf Hf Hf O O O O O O Hf O O O Hf O Hf O O O O Hf O O Hf Hf O O O Hf O O Hf O Hf O O O Hf Hf O O O Hf Hf O O O O Hf O O O Dy Ag O O O Dy Ag Ag O O Ag Dy O O Dy", "tags": "1011100110110100010100100110001000010111100100001000111100111110010101012111221222212211122121112112112221111211222212122112211221112212211122211111111111111111", "positions_angstrom": [[7.906, 2.643, 9.892], [5.072, 6.774, 6.561], [5.419, 6.552, 10.154], [5.687, 4.053, 9.66], [2.608, 9.882, 12.085], [7.881, 7.636, 6.224], [1.552, 8.604, 6.567], [6.673, 8.546, 11.084], [4.598, 5.254, 9.689], [4.148, 9.952, 6.399], [9.283, 0.938, 12.962], [3.494, 5.079, 10.825], [2.979, 3.093, 6.468], [3.759, 1.619, 12.903], [3.766, 5.393, 8.291], [9.77, 1.144, 8.656], [4.413, 2.364, 6.7], [6.919, 10.09, 11.397], [8.202, 1.289, 9.06], [4.385, 3.971, 13.426], [1.189, 4.68, 8.05], [5.832, 3.13, 6.392], [0.213, 0.624, 12.18], [2.469, 7.542, 7.431], [9.342, 5.638, 5.503], [1.968, 5.354, 11.266], [3.895, 0.344, 11.896], [9.357, 4.074, 5.95], [6.7, 7.83, 8.416], [0.802, 9.751, 7.43], [1.254, 6.251, 10.09], [0.252, 5.694, 8.911], [4.373, 0.968, 5.852], [9.897, 6.681, 7.911], [2.63, 5.498, 5.968], [8.189, 6.781, 10.218], [3.447, 0.871, 8.853], [1.544, 3.864, 11.802], [0.795, 9.868, 10.018], [5.991, 2.58, 11.807], [9.642, 5.969, 12.361], [7.42, 2.819, 6.672], [1.883, 1.278, 8.67], [7.061, 6.061, 15.722], [0.444, 3.66, 5.862], [4.423, 2.023, 8.288], [1.805, 4.212, 6.593], [0.62, 0.262, 8.669], [8.104, 10.418, 12.424], [3.784, 10.035, 7.992], [9.432, 7.019, 6.371], [6.34, 7.835, 6.838], [5.453, -0.084, 12.061], [9.712, 4.853, 9.865], [6.751, 7.423, 9.962], [8.37, 8.371, 17.356], [8.34, 2.939, 5.264], [7.462, 1.465, 7.605], [9.406, 8.056, 14.89], [3.806, 0.794, 10.373], [5.119, 2.534, 13.178], [8.82, 5.57, 11.071], [2.936, 6.993, 15.635], [3.541, 6.37, 7.016], [8.438, 3.956, 7.348], [7.442, 0.151, 9.921], [2.795, 9.296, 5.694], [6.778, 3.464, 10.721], [5.598, 9.187, 6.274], [0.387, 8.515, 12.275], [0.24, 7.899, 5.827], [1.02, 9.82, 11.643], [7.894, 2.875, 21.443], [1.586, 1.473, 19.251], [3.557, 6.208, 18.949], [7.093, 3.639, 19.003], [7.894, 9.876, 21.444], [4.056, 1.122, 21.941], [10.44, 3.13, 17.889], [1.39, 6.37, 23.036], [7.938, 1.124, 23.401], [10.422, 6.372, 21.642], [10.421, 2.872, 21.644], [8.61, 2.464, 18.314], [2.685, 4.621, 23.412], [1.39, 2.87, 23.036], [2.067, 4.666, 18.815], [4.414, 7.515, 15.333], [9.378, 0.944, 19.74], [7.937, 4.623, 23.399], [6.645, 2.87, 23.03], [3.822, 8.151, 19.713], [9.308, 4.622, 21.928], [1.032, 3.239, 19.669], [5.327, 2.744, 19.39], [8.064, 9.821, 19.032], [0.244, 1.121, 23.456], [8.228, 0.677, 17.374], [0.114, 10.015, 17.328], [5.498, 1.12, 23.462], [9.536, 0.597, 14.52], [1.548, 3.074, 15.125], [1.391, 9.87, 23.036], [0.244, 4.622, 23.458], [2.644, 6.374, 21.455], [6.457, 8.696, 19.055], [8.958, 6.619, 16.24], [7.879, 5.863, 18.038], [4.888, 9.909, 19.212], [10.42, 9.871, 21.645], [10.388, 6.336, 17.725], [2.774, 5.389, 15.2], [5.168, 9.871, 21.649], [6.644, 6.37, 23.03], [2.685, 1.124, 23.413], [5.497, 8.12, 23.461], [2.391, 4.061, 13.703], [9.308, 1.121, 21.929], [7.022, 9.758, 15.576], [2.643, 2.876, 21.453], [7.895, 6.375, 21.443], [6.454, 4.66, 17.22], [4.792, 10.025, 17.287], [2.685, 8.123, 23.41], [4.057, 8.121, 21.939], [9.461, 8.36, 19.815], [9.242, 6.354, 19.275], [5.498, 4.621, 23.461], [7.937, 8.122, 23.398], [5.152, 6.119, 17.816], [9.05, 9.8, 15.934], [0.308, 7.102, 13.63], [0.243, 8.12, 23.458], [5.169, 2.871, 21.649], [6.524, 0.874, 19.185], [6.645, 9.87, 23.031], [9.308, 8.121, 21.928], [10.246, 5.544, 15.147], [2.607, 6.788, 17.256], [5.105, 3.032, 17.442], [5.169, 6.37, 21.647], [4.056, 4.62, 21.94], [2.643, 9.877, 21.454], [4.387, 4.512, 19.87], [4.108, 1.17, 19.877], [5.993, 8.145, 16.672], [5.592, 5.61, 14.184], [7.545, 4.653, 11.487], [8.951, 2.458, 12.663], [1.948, 6.038, 12.756], [1.19, 4.73, 16.695], [10.386, 2.72, 10.825], [0.998, 1.246, 16.185], [7.778, 3.17, 16.58], [9.726, 4.513, 19.896], [8.601, 3.494, 14.518], [6.173, 1.129, 16.323], [1.722, 7.762, 14.924], [5.927, 2.062, 14.446], [0.823, 10.078, 19.338]]}, "notes_on_the_results": {"known_limit": "Where our DFT code holds a lanthanide's 4f shell in the core, it uses pslibrary's PAW files with an added f projector. That projector was set by agreement with VASP, so a repeat in VASP isn't wholly independent. "}, "run_times": ["melt and quench of 2 cells with the learned potential PET-MAD, 64 runs (160 atoms): 2,062 to 4,887 s each on 4 vCPUs (AMD EPYC, Intel Xeon).", "r²SCAN relaxation in our DFT code, 120 runs (160 atoms): 135 to 909 s each on 16 vCPUs (AMD EPYC, Intel Xeon).", "HSE06 single point in our DFT code, 3 runs (160 atoms): 547 to 818 s each on 16 vCPUs (AMD EPYC)."]}